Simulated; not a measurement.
{"formula": "LaPt2In", "space_group": "P6_3/mmc", "property": "orbital make-up of the electronic states", "method": {"name": "r²SCAN, with Löwdin's projections of the states", "program": "our DFT code", "known_error": "In our tests on 61 crystals, our DFT code and VASP agreed within 0.05 eV on a centre and 1 point on a share nine times in ten, but another choice of orbitals often changes a share by 10 to 60% of itself, and typically moves a centre by 0.1 eV, or by 0.3 for an early metal's d and 0.7 for a metal's p."}, "notes": ["Our DFT code projects the states on free atoms' orbitals, made orthogonal by Löwdin's method, and our own script averages over energy, so counts and shares are approximate.", "A shell's centre is the mean energy of the middle 80% of its filled states, over all its element's atoms, and its marks are the means around their 10% and 90% points. Its count includes its share of the bonds, so a formally empty shell has one too.", "Energies are from the Fermi level, and states are counted down to −12 eV, or −17 for La 5d, In 5s and In 5p. A shell may have gaps between its marks, so its centre is a mean and needn't be a level. Weight in a distant band can pull a mark far out, and the centre too.", "Densities of states are of both spins, and are converged to about 5%, except beside narrow peaks and in dips. Those at the Fermi level are averaged over about 0.1 eV, so beside a steep edge they take in its tail.", "The rest of the states lies in shells that aren't named, such as most elements' outer s, or in no orbital, as between the atoms. Most metals' empty p shells aren't projected on, so their neighbours' counts and shares take in part of that weight.", "The d shell of La is wide enough to take in part of the neighbours' states, so its weight in the filled states and at the Fermi level can be too high.", "The f shell of La is empty in the free atom, so its count is mixed in from other states, and its weight in the filled states and at the Fermi level depends much on the projection.", "These states are calculated without spin–orbit coupling, which would split In 5p and Pt 5d."], "caution": "The crystal's structure or ground state is in some doubt; see the notes after the results.", "values": {"filled_shells": {"La 5d": {"electrons_per_atom": 2.1, "centre_eV": -2.89, "lower_mark_eV": -6.0, "upper_mark_eV": -0.5}, "La 4f": {"electrons_per_atom": 0.2, "centre_eV": -2.42, "lower_mark_eV": -4.4, "upper_mark_eV": -0.4}, "Pt 5d": {"electrons_per_atom": 9.0, "centre_eV": -3.15, "lower_mark_eV": -4.6, "upper_mark_eV": -1.9}, "In 5s": {"electrons_per_atom": 1.2, "centre_eV": -6.28, "lower_mark_eV": -7.9, "upper_mark_eV": -1.5}, "In 5p": {"electrons_per_atom": 2.0, "centre_eV": -3.46, "lower_mark_eV": -7.2, "upper_mark_eV": -0.5}}, "states_at_the_fermi_level_per_eV_per_atom": 0.49, "mean_states_per_eV_per_atom_in_ranges_from_the_fermi_level": {"−1.5 to 0 eV": 0.42, "−0.3 to 0 eV": 0.36, "0 to 0.3 eV": 0.53, "0 to 1.5 eV": 0.57}, "shares_at_the_fermi_level_percent": {"In 5p": 32, "La 5d": 27, "Pt 5d": 18, "La 4f": 4, "In 5s": 3, "the rest": 16}, "states_at_the_fermi_level_per_eV_per_atom_of_its_element": {"La 5d": 0.52, "La 4f": 0.072, "Pt 5d": 0.17, "In 5s": 0.06, "In 5p": 0.62}}, "structure": {"cell": {"a": 4.629, "c": 9.502}, "sites": [["La", "2c", "1/3", "2/3", 0.25], ["Pt", "4f", "1/3", "2/3", 0.5803], ["In", "2a", 0, 0, 0]], "relaxed_in": "r²SCAN", "starting_structure": "a calculated one from the Alexandria database"}, "ground_state": {"method": "r²SCAN", "program": "our DFT code", "energy_above_hull_meV_per_atom": 5, "magnetic_order": "none"}, "notes_on_the_results": {"notes": ["Within 1.5 eV of the Fermi level the density of states, per eV and atom and averaged over about 0.1 eV, is highest (0.84) at +1.15 eV. It stays above half of that from +0.83 to +1.48 eV. Within 1.5 eV of the Fermi level it is lowest (0.35) at −0.20 eV.", "The remaining notes are on the crystal's structure and ground state.", "Another structure of this formula, one built by analogy with a form of LiLaPt₂, in space group Pnma, lies 5 meV per atom below the crystal."]}, "run_times": {"this_property": ["Our DFT code, r²SCAN single point with density of states (8 atoms, 324 k-points, 1,792-point k-mesh for the density of states): 42 s on 4 vCPUs (AMD EPYC)."]}}